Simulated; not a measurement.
{"series": "Loss of AsH3 from M(NMe2)4(AsH3) as a neutral molecule, in the gas", "what_changes": "the central atom, M", "about": "These values are gathered from the members' own records, and the series may have further members that aren't given here. A pair of members is compared in the methods that have both. The methods disagree on it if two put it in opposite orders, each by more than any stated margin, and it's otherwise too close to tell if one is within that margin. Signs are counted likewise. A percentage is null where the mean size is within the margin. Agreement between methods doesn't show that they're right.", "quantities": [{"quantity": "the reaction's enthalpy at 298 K, in kJ/mol", "methods_and_checks": ["Single points, in Gaussian bases, on PBE0-D3(BJ) structures, with shared vibrational and spin–orbit terms. CCSD(T) is in a triple-zeta basis, with MP2's correction to quadruple zeta. A member may never have been made. The check that follows covers only the members that are marked as within it. On 25 measured binding enthalpies of neutral ligands (mostly CO on transition metals, and amines and ethers on group 13), ωB97M-V is off by a mean of 13 kJ/mol (12%), and misses the marks that were set beforehand."], "members": [{"member": "Ti(NMe2)4(AsH3)", "note": "In the lowest form found, AsH3 is only loosely held, over 1.3 times the sum of the covalent radii from the centre.", "ωB97M-V": 12.2, "PBE0-D3(BJ)": 13.7, "r²SCAN-D4": 9.4, "ωB97M(2)": 11.4, "CCSD(T)": 13.8}, {"member": "Zr(NMe2)4(AsH3)", "note": "In the lowest form found, AsH3 is only loosely held, over 1.3 times the sum of the covalent radii from the centre.", "ωB97M-V": 14.7, "PBE0-D3(BJ)": 16.0, "r²SCAN-D4": 11.3, "ωB97M(2)": 13.0, "CCSD(T)": 15.4}, {"member": "Hf(NMe2)4(AsH3)", "note": "In the lowest form found, AsH3 is only loosely held, over 1.3 times the sum of the covalent radii from the centre.", "ωB97M-V": 14.8, "PBE0-D3(BJ)": 15.7, "r²SCAN-D4": 11.1, "ωB97M(2)": 13.4, "CCSD(T)": 15.1}], "agreement": {"margin": 4.0, "all methods": {"on_each_member's_sign": {"agree": 3, "disagree": 0}, "on_each_pair's_order": {"agree": 0, "disagree": 0, "too_close_to_tell": 3}}, "PBE0-D3(BJ) against ωB97M-V": {"on_each_member's_sign": {"agree": 3, "disagree": 0}, "on_each_pair's_order": {"agree": 0, "disagree": 0, "too_close_to_tell": 3}, "mean_difference": 1.23, "mean_absolute_difference_as_percent_of_the_mean_size": 8.9, "mean_absolute_difference_in_changes_between_members_as_percent_of_their_mean_size": null}, "r²SCAN-D4 against ωB97M-V": {"on_each_member's_sign": {"agree": 3, "disagree": 0}, "on_each_pair's_order": {"agree": 0, "disagree": 0, "too_close_to_tell": 3}, "mean_difference": -3.3, "mean_absolute_difference_as_percent_of_the_mean_size": 23.7, "mean_absolute_difference_in_changes_between_members_as_percent_of_their_mean_size": null}, "ωB97M(2) against ωB97M-V": {"on_each_member's_sign": {"agree": 3, "disagree": 0}, "on_each_pair's_order": {"agree": 0, "disagree": 0, "too_close_to_tell": 3}, "mean_difference": -1.3, "mean_absolute_difference_as_percent_of_the_mean_size": 9.4, "mean_absolute_difference_in_changes_between_members_as_percent_of_their_mean_size": null}, "CCSD(T) against ωB97M-V": {"on_each_member's_sign": {"agree": 3, "disagree": 0}, "on_each_pair's_order": {"agree": 0, "disagree": 0, "too_close_to_tell": 3}, "mean_difference": 0.867, "mean_absolute_difference_as_percent_of_the_mean_size": 6.2, "mean_absolute_difference_in_changes_between_members_as_percent_of_their_mean_size": null}}}]}